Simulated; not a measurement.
{"formula": "Sr11In7", "space_group": "Fm-3m", "property": "surface energy and work function", "of": {"face": "(1 0 0)", "terminations": ["half a plane of Sr, with 4 Sr at 0.68 Å and 4 In at 1.07 Å beneath it as cut", "half a plane of Sr, with Sr6In4 at 2.31 Å beneath it as cut"]}, "method": {"name": "r²SCAN on a slab", "program": "dft", "known_error": "In our r²SCAN tests on four faces of Fe and Ni, work functions were 0.25 to 1.0 eV too low, and Fe's mean surface energy matched measurement; other magnets' are untested."}, "notes": ["The slab was started in the crystal's magnetic order, and no other was tried at the face.", "The surface stress is rough: in our test on one face of a metal, it went from 0.8 to 1.9 N/m with the mesh and the thickness.", "The cut leaves half of one plane on each side, and a face that ends in a whole plane can have very different values.", "The cut breaks 16.4 Sr–Sr (4.00 to 4.34 Å) and 13.2 Sr–In (3.43 to 3.89 Å) bonds per nm², for the two new faces together.", "The slab's two sides differ, so its energy and stress are their means, and any pair of numbers is in the order of the terminations.", "The slab is bare and stoichiometric. A learned potential (PET-OMat) chose its cut and starting positions, from which r²SCAN relaxed it, with its middle held. A reconstruction may have been missed, and no other thickness was tried."], "caution": "Some of these results are doubtful; see the notes after them.", "structure": {"cell": {"a": 17.815}, "sites": [["Sr", "4a", 0, 0, 0], ["Sr", "4b", 0.5, 0.5, 0.5], ["Sr", "32f", 0.3705, 0.3705, 0.3705], ["Sr", "48h", 0, 0.1677, 0.1677], ["In", "24e", 0.2813, 0, 0], ["In", "32f", 0.19, 0.19, 0.19]], "relaxed_in": "r²SCAN", "starting_structure": "a calculated one from the Materials Project", "slab": {"atoms": 72, "thickness_A": 17.8, "surface_cell": {"a": 12.6, "b": 12.6, "gamma": 90.0}}}, "values": {"mean_surface_energy_J_per_m2": 0.58, "work_function_eV": [2.72, 2.61], "mean_tensile_surface_stress_averaged_over_directions_N_per_m": 0.3, "outer_atoms_move_out_from_slab_middle_A": [{"Sr": -0.31}, {"Sr": -0.47}]}, "ground_state": {"method": "r²SCAN", "program": "dft", "energy_above_hull_meV_per_atom": 11, "magnetic_order": "antiferromagnetic"}, "notes_on_the_results": {"notes": ["Relaxing forms new Sr–In bonds of 3.58 Å in place of severed ones.", "It moves In atoms by up to 1.0 Å, so the values are of a face that has rearranged, and may no longer end as it was cut.", "Another cut of this face gives 0.51 J/m², as the mean of its two sides.", "Another cut of this face gives 0.58 J/m².", "The remaining notes are on the crystal's structure and ground state.", "DFT often gives a metal weak moments that the real one lacks, so this one's may not be real."]}, "run_times": {"this_property": ["The learned potential PET-OMat, first guess at the structure, which DFT may not use (72 atoms): 13 s on 4 vCPUs (AMD EPYC).", "The learned potential PET-OMat, screening and relaxations of candidate slabs, 3 runs (at most 96 atoms): from 54 s (1 face) to 2.3 min (3 faces) on 16 vCPUs (AMD EPYC), summing to 4.6 min.", "r²SCAN relaxation in a fixed cell, 4 runs (72 atoms, 6 k-points, spin-polarised, cell with vacuum): from 6.7 min (5 steps) to 10 min (6 steps) on 32 vCPUs (AMD EPYC), summing to 35 min.", "r²SCAN relaxation in a fixed cell, 5 runs (72 atoms, 9 k-points, spin-polarised, cell with vacuum): from 5.2 min (5 steps) to 18 min (9 steps) on 16 vCPUs (AMD EPYC), summing to 49 min.", "r²SCAN single point, 9 runs (72 atoms, spin-polarised): from 3.9 min (100 k-points) to 21 min (25 k-points, cell with vacuum) on 16 vCPUs (AMD EPYC), summing to 1.7 h.", "Together these used 60 vCPU-hours.", "These runs were for 6 cuts of its faces together."]}}